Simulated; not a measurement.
{"formula": "MgSc2Se4", "space_group": "Fd-3m", "property": "point defect", "of": {"defect": "Br on Se's site"}, "method": {"name": "HSE06 supercell at one k-point, with the atoms held where r²SCAN left them after a search in PBEsol, and corrected for its size", "program": "VASP 6.6.1, with our DFT code for the band gap and the permittivities, and pydefect 0.10.1 for the correction"}, "notes": ["Charges from +1 to −1 were calculated, in a supercell of 56 atoms whose images lie 11.2 Å apart. There, at one mean-value k-point, away from Γ, VASP relaxed ten defect structures with PBEsol, and then, with r²SCAN, the best at each charge that the defect held. A relaxation stops, often at its first step in the second functional, once it is predicted to gain under 4 meV more in the first or 8 meV in the second, and that gain is counted. One that runs out of steps may have up to 50 meV left. The size correction (after Kumagai and Oba) uses a static permittivity of 14.6.", "Only the nearest neighbours are listed, so longer bonds may be left out.", "A shallow level's depth isn't the hybrid's own, since the model takes its mass and permittivity from the study in r²SCAN.", "The remaining notes are on the crystal's structure and ground state.", "The gap in r²SCAN is typically 20 to 30% too narrow, by our tests."], "caution": "Some of these results are doubtful; see the notes after them.", "values": {"host_band_gap_eV": 2.03, "stable_charges": [1, 0], "transition_levels": [{"charges": "+1/0", "above_valence_band_eV": 2.0, "below_conduction_band_eV": 0.03, "kind": "shallow donor"}]}, "structure": {"origin_choice": 2, "cell": {"a": 11.176}, "sites": [["Mg", "8a", 0.125, 0.125, 0.125], ["Sc", "16d", 0.5, 0.5, 0.5], ["Se", "32e", 0.2575, 0.2575, 0.2575]], "relaxed_in": "r²SCAN", "starting_structure": "a calculated one from the Materials Project"}, "ground_state": {"method": "r²SCAN", "program": "our DFT code", "energy_above_hull_meV_per_atom": 0, "magnetic_order": "none"}, "notes_on_the_results": {"notes": ["VASP then ran HSE06 on two of the defect's structures and on the perfect cell, with the atoms held. Those are the states that were stable in r²SCAN or might become so, and the hybrid hasn't tested any other charge. The valence-band top is the perfect cell's highest level, moved by r²SCAN's step from its k-point to the true top, and the gap of 2.0 eV is HSE06's by our DFT code.", "As the Fermi level rises through the gap, the defect's charge goes from +1 to 0. (+1/0) is shallow: no deeper state of its electron was found, and a hydrogen-like model with a calculated band mass of 0.52 free-electron masses binds it by roughly 0.033 eV. No negative state was found to be stable in the gap.", "Counting from the valence-band top, the study from r²SCAN's energies, in the same gap, has (+1/0) shallow, about 0.033 eV from the conduction-band bottom by a hydrogen-like model.", "At a charge of +1, it has 1 Mg at 2.66 Å and 3 Sc at 2.93 Å, where Se had 1 Mg at 2.57 Å and 3 Sc at 2.71 Å.", "In HSE06 some of the charge is in a band at a charge of 0, so that state is left out.", "At a charge of −1 the extra electrons spread widely from each of the search's usual starting structures that settled in PBEsol, whose conduction band lies too low. So four distorted starting structures were relaxed again at a k-point where that band lies 0.48 eV higher. None gave a settled structure with those electrons localised in the gap. A DX centre isn't ruled out.", "These further numbers aren't settled. A state at a charge of 0 isn't counted, since some of the charge is in a band. If it is counted, then by HSE06's own states, at +1 and 0, (+1/0) lies 0.17 eV inside the conduction band. The energy of so spread an electron depends on the cell. At its one k-point, the perfect crystal's lowest empty level lies 0.40 eV above the conduction-band bottom, and the electron gains up to 0.09 eV by exchange with itself.", "The remaining notes are on the crystal's structure and ground state.", "Learned potentials relaxed some other structures of this formula and put them higher, and DFT didn't calculate them, so one may still be lower."], "on_the_method": {"known_error": "Twenty donors' levels were 0.13 eV from measured ones on average, but the eight deeper than 0.1 eV were 0.3 off and the worst 1.2."}}, "run_times": {"this_property": ["Our DFT code, r²SCAN single point (14 atoms, 3×3×3 k-mesh): 5 s on 4 vCPUs (AMD EPYC 9R45).", "Our DFT code, HSE06 single point (14 atoms, 3×3×3 k-mesh): 29 s on 16 vCPUs (AMD EPYC).", "Our DFT code, r²SCAN single point with band energies (14 atoms, 4×4×4 k-mesh, bands at 4 k-points): 10 s on 4 vCPUs (AMD EPYC).", "Our DFT code, r²SCAN DFPT Γ-point phonons, permittivity and Born charges with their ground state (14 atoms, 4×4×4 k-mesh, further k-points of its own for the field's response): 1.8 min on 4 vCPUs (AMD EPYC 9R45).", "pydefect, finite-size charge corrections, 10 runs: 2 to 3 s each on 4 vCPUs, summing to 28 s.", "Its runs, timed or not, include those on the perfect crystal, and the semilocal search for the defect's structures."]}}